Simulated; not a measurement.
{"formula": "Ti7WN8", "space_group": "Fm-3m", "property": "electric field gradients and quadrupole couplings", "method": {"name": "r²SCAN", "program": "dft", "known_error": "In our tests on 74 crystals, 83 quadrupole couplings of various elements lay typically 10% from the measured ones, and within 25% four times in five, though small ones can be far off."}, "notes": ["The gradients are for atoms at rest. Vzz is the tensor's principal value of largest size. A coupling is the size of eQVzz/h, for the isotope's tabulated quadrupole moment Q (Stone, IAEA, INDC(NDS)-0833, 2021). A site's number counts its element's sites in the structure's order.", "Spin–orbit coupling is left out, which can move the gradients at and beside W. In our tests it moved some heavy elements' by next to nothing, and Bi's in Bi₂Se₃ by over half."], "structure": {"cell": {"a": 8.484}, "sites": [["Ti", "4a", 0, 0, 0], ["Ti", "24d", 0, 0.25, 0.25], ["W", "4b", 0.5, 0.5, 0.5], ["N", "8c", 0.25, 0.25, 0.25], ["N", "24e", 0.247, 0, 0]], "relaxed_in": "r²SCAN", "starting_structure": "an ordered model of a disordered alloy, made by putting other elements into a structure from the Materials Project or the Crystallography Open Database and relaxing it with the learned potential PET-OMat"}, "values": {"sites": {"Ti1": {"Vzz_1e21_V_per_m2": 0.0}, "Ti2": {"Vzz_1e21_V_per_m2": 0.95, "asymmetry": 0.31, "isotope": "49Ti", "quadrupole_coupling_size_MHz": 5.67, "highest_NQR_line_MHz": 1.2}, "W": {"Vzz_1e21_V_per_m2": 0.0}, "N1": {"Vzz_1e21_V_per_m2": 0.0}, "N2": {"Vzz_1e21_V_per_m2": 0.63, "asymmetry": 0.0, "Vzz_axis": "along ⟨100⟩ (along its bonds to Ti and W)", "isotope": "14N", "quadrupole_coupling_size_MHz": 0.313, "highest_NQR_line_MHz": 0.235}}}, "ground_state": {"method": "r²SCAN", "program": "dft", "energy_above_hull_meV_per_atom": 53, "magnetic_order": "none"}, "notes_on_the_results": {"notes": ["By Löwdin's projections, N2's p orbital along the axis of Vzz holds 1.42 electrons, and the two across it 1.44 each on average. These counts move charge from anions to cations, so they compare only between sites with like neighbours, and to about 0.03 electron. In our tests an imbalance of under 0.2 electron followed the gradient poorly.", "At Ti2, a coarser mesh of k-points may change the gradient by up to a quarter, or by 0.04 × 10²¹ V/m² where it is small."]}, "run_times": {"this_property": ["r²SCAN single point with electric field gradients, 2 runs (16 atoms): 19 s (9×9×9 k-mesh) and 24 s (11×11×11 k-mesh) on 4 vCPUs (Intel Xeon).", "r²SCAN single point (16 atoms, 11×11×11 k-mesh): 37 s on 4 vCPUs (Intel Xeon).", "Together these used 5.3 vCPU-minutes."]}}